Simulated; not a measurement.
{"formula": "Fe5CoGe6", "space_group": "P2/m", "property": "electric field gradients and quadrupole couplings", "method": {"name": "r²SCAN", "program": "dft", "known_error": "In our tests on 74 crystals, none a known magnet or with a U, 83 quadrupole couplings lay typically 10% from the measured ones, but small ones can be far off, and in four salts with nearly degenerate d orbitals Fe's Mössbauer splittings were mostly 1.6 to 3 times too large."}, "notes": ["The gradients are for atoms at rest. Vzz is the tensor's principal value of largest size. A coupling is the size of eQVzz/h, for the isotope's tabulated quadrupole moment Q (Stone, IAEA, INDC(NDS)-0833, 2021). A site's number counts its element's sites in the structure's order.", "The gradients are those of the magnetic state, whose order, uneven filling of the orbitals or slight distortion can give a site a gradient or an asymmetry that the structure's symmetry forbids. Where it makes a site's atoms differ, the largest is given. An NQR line leaves out the hyperfine field of that order, which would split it.", "The remaining notes are on the crystal's structure and ground state.", "r²SCAN puts the magnetic metals Cr, Fe and Co too low in energy beside many of their compounds, so one that has been made can seem unstable, most of all where that element is among its competing phases.", "r²SCAN can give a metal moments that are too large, or that the real one lacks, and can choose the wrong order."], "values": {"sites": {"Fe1": {"Vzz_1e21_V_per_m2": -5.96, "asymmetry": 0.31}, "Fe2": {"Vzz_1e21_V_per_m2": -2.91, "asymmetry": 0.06}, "Fe3": {"Vzz_1e21_V_per_m2": -5.27, "asymmetry": 0.08}, "Fe4": {"Vzz_1e21_V_per_m2": -3.8, "asymmetry": 0.24}, "Co": {"Vzz_1e21_V_per_m2": -2.77, "asymmetry": 0.09, "Vzz_axis": "at 84° to its shortest bond (to Ge)", "isotope": "59Co", "quadrupole_coupling_size_MHz": 28.2, "highest_NQR_line_MHz": 6.03}, "Ge1": {"Vzz_1e21_V_per_m2": 27.5, "asymmetry": 0.01, "isotope": "73Ge", "quadrupole_coupling_size_MHz": 131, "highest_NQR_line_MHz": 21.8}, "Ge2": {"Vzz_1e21_V_per_m2": -15.9, "asymmetry": 0.23, "isotope": "73Ge", "quadrupole_coupling_size_MHz": 75.4, "highest_NQR_line_MHz": 12.5}, "Ge3": {"Vzz_1e21_V_per_m2": -15.0, "asymmetry": 0.14, "isotope": "73Ge", "quadrupole_coupling_size_MHz": 71.2, "highest_NQR_line_MHz": 11.9}}}, "structure": {"cell": {"a": 5.025, "b": 4.044, "c": 8.543, "beta": 90.81}, "sites": [["Fe", "1a", 0, 0, 0], ["Fe", "1c", 0, 0, 0.5], ["Fe", "1d", 0.5, 0, 0], ["Fe", "2m", 0.2358, 0, 0.7513], ["Co", "1g", 0.5, 0, 0.5], ["Ge", "2m", 0.2597, 0, 0.2565], ["Ge", "2n", 0.2494, 0.5, 0.9143], ["Ge", "2n", 0.2529, 0.5, 0.5795]], "relaxed_in": "r²SCAN", "starting_structure": "a calculated one, made by putting other elements into a structure from the Materials Project or the Crystallography Open Database and relaxing it with the learned potential PET-OMat"}, "ground_state": {"method": "r²SCAN", "program": "dft", "energy_above_hull_meV_per_atom": 77, "magnetic_order": "antiferromagnetic"}, "notes_on_the_results": {"notes": ["By Löwdin's projections, Co's d orbitals hold 7.97 electrons, and dxy + dx²−y² − (dxz + dyz)/2 − dz² is +0.02, with z along the axis of Vzz. These counts move charge from anions to cations, so they compare only between sites with like neighbours, and to about 0.03 electron. A positive imbalance makes Vzz more positive, but uneven p orbitals, which aren't counted, often outweigh it.", "At Fe1, Fe2, Fe3, Fe4, Ge1, Ge2 and Ge3, a coarser mesh of k-points may change the gradient by up to a quarter, or by 0.04 × 10²¹ V/m² where it is small."]}, "run_times": {"this_property": ["r²SCAN single point with electric field gradients, 2 runs (24 atoms, spin-polarised): 82 s (240 k-points) and 2.8 min (560 k-points) on 16 vCPUs (AMD EPYC).", "r²SCAN single point (24 atoms, 240 k-points, spin-polarised): 94 s on 16 vCPUs (AMD EPYC).", "Together these used 92 vCPU-minutes."]}}